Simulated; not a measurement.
{"series": "Ions by the loss of F from MF(OH), in the gas", "what_changes": "the central atom, M", "about": "These values are gathered from the members' own records, and the series may have further members that aren't given here. A pair of members is compared in the methods that have both. The methods disagree on it if two put it in opposite orders, each by more than any stated margin, and it's otherwise too close to tell if one is within that margin. Signs are counted likewise. A percentage is null where the mean size is within the margin. Agreement between methods doesn't show that they're right.", "quantities": [{"quantity": "the threshold at 0 K of dissociative attachment, with the electron on what is lost, in eV", "methods_and_checks": ["A threshold is the least energy that an electron has to bring for the parts at rest, with no barrier or resonance calculated, and a negative one means that the step gives out energy. Single points in PySCF, in a triple-zeta basis with diffuse functions (quadruple zeta for CCSD(T)), on ωB97X-D3(BJ) structures, with a shared spin–orbit shift and, unless the value is vertical, zero-point energy. A member may never have been made. Each ion has the lowest form that any start reached. Other isomers weren't searched for, and may lie lower. Thresholds of attachment aren't checked against measurements."], "members": [{"member": "e⁻ + MgF(OH) → Mg(OH) + F⁻", "ωB97M-V": 2.73, "PBE0-D3(BJ)": 2.56, "r²SCAN-D4": 2.62, "B2GP-PLYP-D3(BJ)": 2.63, "CCSD(T)": 2.76}, {"member": "e⁻ + TiF(OH) → Ti(OH) + F⁻", "note": "The doublet of Ti(OH) lies too close to its quartet to be sure of its spin.", "ωB97M-V": 3.23, "PBE0-D3(BJ)": 3.21, "r²SCAN-D4": 3.31, "B2GP-PLYP-D3(BJ)": 3.3, "CCSD(T)": 3.44}, {"member": "e⁻ + ZrF(OH) → Zr(OH) + F⁻", "note": "The singlet of ZrF(OH) lies too close to its triplet to be sure of its spin. In the reference determinant of B2GP-PLYP-D3(BJ), Zr(OH) is a mixture of spins (⟨S²⟩ is 0.98, against 0.75 for a pure doublet), which makes B2GP-PLYP-D3(BJ) less sure.", "ωB97M-V": 3.24, "PBE0-D3(BJ)": 3.52, "r²SCAN-D4": 3.58, "B2GP-PLYP-D3(BJ)": 3.33, "CCSD(T)": 3.19}, {"member": "e⁻ + TaF(OH) → Ta(OH) + F⁻", "note": "The methods disagree on the spin of TaF(OH): the doublet is lower in ωB97M-V, by up to 0.16 eV. The relaxed TaF(OH) is taken as the quartet in every method. In the reference determinant of CCSD(T), Ta(OH) is a mixture of spins (⟨S²⟩ is 2.20, against 2.00 for a pure triplet), which makes CCSD(T) and B2GP-PLYP-D3(BJ) less sure.", "ωB97M-V": 3.2, "PBE0-D3(BJ)": 3.55, "r²SCAN-D4": 3.79, "B2GP-PLYP-D3(BJ)": 3.4, "CCSD(T)": 3.26}, {"member": "e⁻ + MoF(OH) → Mo(OH) + F⁻", "ωB97M-V": 2.07, "PBE0-D3(BJ)": 2.05, "r²SCAN-D4": 2.11, "B2GP-PLYP-D3(BJ)": 2.07, "CCSD(T)": 2.07}, {"member": "e⁻ + WF(OH) → W(OH) + F⁻", "note": "The methods disagree on the spin of WF(OH): the singlet is lower in r²SCAN-D4, by up to 0.12 eV. The relaxed WF(OH) is taken as the triplet in every method. The methods disagree on the spin of W(OH): the sextet is lower in PBE0-D3(BJ) and r²SCAN-D4, by up to 0.45 eV. The relaxed W(OH) is taken as the quartet in every method.", "ωB97M-V": 3.06, "PBE0-D3(BJ)": 3.01, "r²SCAN-D4": 3.06, "B2GP-PLYP-D3(BJ)": 3.07, "CCSD(T)": 2.94}, {"member": "e⁻ + RuF(OH) → Ru(OH) + F⁻", "ωB97M-V": 1.7, "PBE0-D3(BJ)": 1.86, "r²SCAN-D4": 2.02, "B2GP-PLYP-D3(BJ)": 1.77, "CCSD(T)": 1.92}, {"member": "e⁻ + CoF(OH) → Co(OH) + F⁻", "note": "In B2GP-PLYP-D3(BJ), CoF(OH) slid away from the electronic state that it started in. In ωB97M-V, Co(OH) is a mixture of spins (⟨S²⟩ is 2.29, against 2.00 for a pure triplet), and no energy is corrected for that.", "ωB97M-V": 1.99, "PBE0-D3(BJ)": 2.05, "r²SCAN-D4": 2.13, "B2GP-PLYP-D3(BJ)": 2.18, "CCSD(T)": 2.15}, {"member": "e⁻ + RhF(OH) → Rh(OH) + F⁻", "ωB97M-V": 0.98, "PBE0-D3(BJ)": 1.14, "r²SCAN-D4": 1.26, "B2GP-PLYP-D3(BJ)": 0.99, "CCSD(T)": 1.09}, {"member": "e⁻ + NiF(OH) → Ni(OH) + F⁻", "note": "In the reference determinant of CCSD(T), Ni(OH) is a mixture of spins (⟨S²⟩ is 1.36, against 0.75 for a pure doublet), which makes CCSD(T) and B2GP-PLYP-D3(BJ) less sure. In B2GP-PLYP-D3(BJ), Ni(OH) slid away from the electronic state that it started in.", "ωB97M-V": 1.75, "PBE0-D3(BJ)": 1.84, "r²SCAN-D4": 2.03, "B2GP-PLYP-D3(BJ)": 2.11, "CCSD(T)": 1.91}, {"member": "e⁻ + CuF(OH) → Cu(OH) + F⁻", "note": "The double hybrid lies 0.67 eV outside the other functionals' range for this value. Either side may be wrong, as where one determinant describes a species badly.", "ωB97M-V": 0.53, "PBE0-D3(BJ)": 0.72, "r²SCAN-D4": 1.06, "B2GP-PLYP-D3(BJ)": -0.15, "CCSD(T)": 0.46}, {"member": "e⁻ + ZnF(OH) → Zn(OH) + F⁻", "ωB97M-V": 1.92, "PBE0-D3(BJ)": 1.87, "r²SCAN-D4": 1.92, "B2GP-PLYP-D3(BJ)": 1.87, "CCSD(T)": 2.03}, {"member": "e⁻ + BF(OH) → B(OH) + F⁻", "ωB97M-V": 1.61, "PBE0-D3(BJ)": 2.03, "r²SCAN-D4": 2.15, "B2GP-PLYP-D3(BJ)": 1.78, "CCSD(T)": 1.63}, {"member": "e⁻ + AlF(OH) → Al(OH) + F⁻", "ωB97M-V": 1.08, "PBE0-D3(BJ)": 1.38, "r²SCAN-D4": 1.6, "B2GP-PLYP-D3(BJ)": 1.29, "CCSD(T)": 1.28}, {"member": "e⁻ + GaF(OH) → Ga(OH) + F⁻", "ωB97M-V": -0.22, "PBE0-D3(BJ)": -0.04, "r²SCAN-D4": 0.11, "B2GP-PLYP-D3(BJ)": -0.15, "CCSD(T)": -0.16}, {"member": "e⁻ + InF(OH) → In(OH) + F⁻", "ωB97M-V": -0.49, "PBE0-D3(BJ)": -0.39, "r²SCAN-D4": -0.23, "B2GP-PLYP-D3(BJ)": -0.6, "CCSD(T)": -0.55}, {"member": "e⁻ + SiF(OH) → Si(OH) + F⁻", "ωB97M-V": 3.26, "PBE0-D3(BJ)": 3.09, "r²SCAN-D4": 3.14, "B2GP-PLYP-D3(BJ)": 3.12, "CCSD(T)": 3.19}, {"member": "e⁻ + GeF(OH) → Ge(OH) + F⁻", "ωB97M-V": 2.34, "PBE0-D3(BJ)": 2.31, "r²SCAN-D4": 2.37, "B2GP-PLYP-D3(BJ)": 2.3, "CCSD(T)": 2.34}, {"member": "e⁻ + SnF(OH) → Sn(OH) + F⁻", "ωB97M-V": 1.98, "PBE0-D3(BJ)": 1.97, "r²SCAN-D4": 2.05, "B2GP-PLYP-D3(BJ)": 1.94, "CCSD(T)": 2.0}], "agreement": {"margin": 0.05, "all methods": {"on_each_member's_sign": {"agree": 17, "disagree": 2}, "on_each_pair's_order": {"agree": 147, "disagree": 11, "too_close_to_tell": 13}}, "PBE0-D3(BJ) against ωB97M-V": {"on_each_member's_sign": {"agree": 18, "disagree": 0, "too_close_to_tell": 1}, "on_each_pair's_order": {"agree": 154, "disagree": 5, "too_close_to_tell": 12}, "mean_difference": 0.0932, "mean_absolute_difference_as_percent_of_the_mean_size": 7.5, "mean_absolute_difference_in_changes_between_members_as_percent_of_their_mean_size": 15.1}, "r²SCAN-D4 against ωB97M-V": {"on_each_member's_sign": {"agree": 18, "disagree": 1}, "on_each_pair's_order": {"agree": 152, "disagree": 7, "too_close_to_tell": 12}, "mean_difference": 0.217, "mean_absolute_difference_as_percent_of_the_mean_size": 12.3, "mean_absolute_difference_in_changes_between_members_as_percent_of_their_mean_size": 20.3}, "B2GP-PLYP-D3(BJ) against ωB97M-V": {"on_each_member's_sign": {"agree": 18, "disagree": 1}, "on_each_pair's_order": {"agree": 156, "disagree": 4, "too_close_to_tell": 11}, "mean_difference": 0.0153, "mean_absolute_difference_as_percent_of_the_mean_size": 7.0, "mean_absolute_difference_in_changes_between_members_as_percent_of_their_mean_size": 16.5}, "CCSD(T) against ωB97M-V": {"on_each_member's_sign": {"agree": 19, "disagree": 0}, "on_each_pair's_order": {"agree": 160, "disagree": 2, "too_close_to_tell": 9}, "mean_difference": 0.0521, "mean_absolute_difference_as_percent_of_the_mean_size": 4.6, "mean_absolute_difference_in_changes_between_members_as_percent_of_their_mean_size": 9.4}}}, {"quantity": "the threshold at 0 K of dissociative ionisation, in eV", "methods_and_checks": ["A threshold is the least energy that an electron has to bring for the parts at rest, with no barrier or resonance calculated, and a negative one means that the step gives out energy. Single points in PySCF, in a triple-zeta basis with diffuse functions (quadruple zeta for CCSD(T)), on ωB97X-D3(BJ) structures, with a shared spin–orbit shift and, unless the value is vertical, zero-point energy. A member may never have been made. Each ion has the lowest form that any start reached. Other isomers weren't searched for, and may lie lower. The check that follows covers only the members that are marked as within it. On 16 measured thresholds of dissociative ionisation (of halomethanes, three hydrides and three carbonyls), ωB97M-V is off by a mean of 0.25 eV (2.1%), which passes the limit of 3% that was set beforehand, as do its trends."], "members": [{"member": "e⁻ + MgF(OH) → Mg(OH)⁺ + F + 2 e⁻", "ωB97M-V": 13.39, "PBE0-D3(BJ)": 13.33, "r²SCAN-D4": 13.39, "B2GP-PLYP-D3(BJ)": 13.44, "CCSD(T)": 13.48}, {"member": "e⁻ + TiF(OH) → Ti(OH)⁺ + F + 2 e⁻", "note": "In PBE0-D3(BJ) and r²SCAN-D4, Ti(OH)⁺ slid away from the electronic state that it started in.", "ωB97M-V": 12.91, "PBE0-D3(BJ)": 12.87, "r²SCAN-D4": 13.03, "B2GP-PLYP-D3(BJ)": 13.08, "CCSD(T)": 13.26}, {"member": "e⁻ + ZrF(OH) → Zr(OH)⁺ + F + 2 e⁻", "note": "The singlet of ZrF(OH) lies too close to its triplet to be sure of its spin.", "ωB97M-V": 12.78, "PBE0-D3(BJ)": 12.73, "r²SCAN-D4": 12.87, "B2GP-PLYP-D3(BJ)": 12.81, "CCSD(T)": 12.88}, {"member": "e⁻ + TaF(OH) → Ta(OH)⁺ + F + 2 e⁻", "note": "The methods disagree on the spin of TaF(OH): the doublet is lower in ωB97M-V, by up to 0.16 eV. The relaxed TaF(OH) is taken as the quartet in every method. The doublet of Ta(OH)⁺ lies too close to its quartet to be sure of its spin.", "ωB97M-V": 13.48, "PBE0-D3(BJ)": 13.43, "r²SCAN-D4": 13.63, "B2GP-PLYP-D3(BJ)": 13.53, "CCSD(T)": 13.56}, {"member": "e⁻ + MoF(OH) → Mo(OH)⁺ + F + 2 e⁻", "ωB97M-V": 12.8, "PBE0-D3(BJ)": 12.84, "r²SCAN-D4": 13.15, "B2GP-PLYP-D3(BJ)": 12.89, "CCSD(T)": 13.0}, {"member": "e⁻ + WF(OH) → W(OH)⁺ + F + 2 e⁻", "note": "The methods disagree on the spin of WF(OH): the singlet is lower in r²SCAN-D4, by up to 0.12 eV. The relaxed WF(OH) is taken as the triplet in every method.", "ωB97M-V": 13.9, "PBE0-D3(BJ)": 13.38, "r²SCAN-D4": 13.38, "B2GP-PLYP-D3(BJ)": 13.77, "CCSD(T)": 13.71}, {"member": "e⁻ + RuF(OH) → Ru(OH)⁺ + F + 2 e⁻", "ωB97M-V": 12.72, "PBE0-D3(BJ)": 12.7, "r²SCAN-D4": 12.93, "B2GP-PLYP-D3(BJ)": 12.74, "CCSD(T)": 12.86}, {"member": "e⁻ + CoF(OH) → Co(OH)⁺ + F + 2 e⁻", "note": "In B2GP-PLYP-D3(BJ), CoF(OH) slid away from the electronic state that it started in.", "ωB97M-V": 13.36, "PBE0-D3(BJ)": 13.21, "r²SCAN-D4": 13.48, "B2GP-PLYP-D3(BJ)": 13.34, "CCSD(T)": 13.43}, {"member": "e⁻ + RhF(OH) → Rh(OH)⁺ + F + 2 e⁻", "note": "The doublet of Rh(OH)⁺ lies too close to its quartet to be sure of its spin.", "ωB97M-V": 12.73, "PBE0-D3(BJ)": 12.63, "r²SCAN-D4": 12.77, "B2GP-PLYP-D3(BJ)": 12.74, "CCSD(T)": 12.8}, {"member": "e⁻ + NiF(OH) → Ni(OH)⁺ + F + 2 e⁻", "ωB97M-V": 13.44, "PBE0-D3(BJ)": 13.37, "r²SCAN-D4": 13.63, "B2GP-PLYP-D3(BJ)": 13.53, "CCSD(T)": 13.61}, {"member": "e⁻ + CuF(OH) → Cu(OH)⁺ + F + 2 e⁻", "ωB97M-V": 13.07, "PBE0-D3(BJ)": 13.08, "r²SCAN-D4": 13.48, "B2GP-PLYP-D3(BJ)": 12.65, "CCSD(T)": 13.19}, {"member": "e⁻ + ZnF(OH) → Zn(OH)⁺ + F + 2 e⁻", "ωB97M-V": 13.9, "PBE0-D3(BJ)": 13.81, "r²SCAN-D4": 14.07, "B2GP-PLYP-D3(BJ)": 13.88, "CCSD(T)": 13.98}, {"member": "e⁻ + BF(OH) → B(OH)⁺ + F + 2 e⁻", "ωB97M-V": 14.68, "PBE0-D3(BJ)": 14.73, "r²SCAN-D4": 14.78, "B2GP-PLYP-D3(BJ)": 14.66, "CCSD(T)": 14.74}, {"member": "e⁻ + AlF(OH) → Al(OH)⁺ + F + 2 e⁻", "ωB97M-V": 13.48, "PBE0-D3(BJ)": 13.49, "r²SCAN-D4": 13.6, "B2GP-PLYP-D3(BJ)": 13.5, "CCSD(T)": 13.6}, {"member": "e⁻ + GaF(OH) → Ga(OH)⁺ + F + 2 e⁻", "ωB97M-V": 12.75, "PBE0-D3(BJ)": 12.67, "r²SCAN-D4": 12.89, "B2GP-PLYP-D3(BJ)": 12.78, "CCSD(T)": 12.86}, {"member": "e⁻ + InF(OH) → In(OH)⁺ + F + 2 e⁻", "ωB97M-V": 11.94, "PBE0-D3(BJ)": 11.79, "r²SCAN-D4": 12.01, "B2GP-PLYP-D3(BJ)": 11.9, "CCSD(T)": 11.97}, {"member": "e⁻ + SiF(OH) → Si(OH)⁺ + F + 2 e⁻", "ωB97M-V": 13.02, "PBE0-D3(BJ)": 13.09, "r²SCAN-D4": 13.23, "B2GP-PLYP-D3(BJ)": 13.06, "CCSD(T)": 13.16}, {"member": "e⁻ + GeF(OH) → Ge(OH)⁺ + F + 2 e⁻", "ωB97M-V": 12.45, "PBE0-D3(BJ)": 12.44, "r²SCAN-D4": 12.63, "B2GP-PLYP-D3(BJ)": 12.47, "CCSD(T)": 12.56}, {"member": "e⁻ + SnF(OH) → Sn(OH)⁺ + F + 2 e⁻", "ωB97M-V": 12.0, "PBE0-D3(BJ)": 11.93, "r²SCAN-D4": 12.13, "B2GP-PLYP-D3(BJ)": 11.96, "CCSD(T)": 12.06}], "agreement": {"margin": 0.05, "all methods": {"on_each_member's_sign": {"agree": 19, "disagree": 0}, "on_each_pair's_order": {"agree": 140, "disagree": 17, "too_close_to_tell": 14}}, "PBE0-D3(BJ) against ωB97M-V": {"on_each_member's_sign": {"agree": 19, "disagree": 0}, "on_each_pair's_order": {"agree": 151, "disagree": 1, "too_close_to_tell": 19}, "mean_difference": -0.0674, "mean_absolute_difference_as_percent_of_the_mean_size": 0.7, "mean_absolute_difference_in_changes_between_members_as_percent_of_their_mean_size": 15.4}, "r²SCAN-D4 against ωB97M-V": {"on_each_member's_sign": {"agree": 19, "disagree": 0}, "on_each_pair's_order": {"agree": 147, "disagree": 8, "too_close_to_tell": 16}, "mean_difference": 0.12, "mean_absolute_difference_as_percent_of_the_mean_size": 1.3, "mean_absolute_difference_in_changes_between_members_as_percent_of_their_mean_size": 22.2}, "B2GP-PLYP-D3(BJ) against ωB97M-V": {"on_each_member's_sign": {"agree": 19, "disagree": 0}, "on_each_pair's_order": {"agree": 150, "disagree": 6, "too_close_to_tell": 15}, "mean_difference": -0.00368, "mean_absolute_difference_as_percent_of_the_mean_size": 0.5, "mean_absolute_difference_in_changes_between_members_as_percent_of_their_mean_size": 14.5}, "CCSD(T) against ωB97M-V": {"on_each_member's_sign": {"agree": 19, "disagree": 0}, "on_each_pair's_order": {"agree": 154, "disagree": 2, "too_close_to_tell": 15}, "mean_difference": 0.101, "mean_absolute_difference_as_percent_of_the_mean_size": 0.9, "mean_absolute_difference_in_changes_between_members_as_percent_of_their_mean_size": 12.8}}}, {"quantity": "the threshold at 0 K of dissociative attachment, with the electron on what remains, in eV", "methods_and_checks": ["A threshold is the least energy that an electron has to bring for the parts at rest, with no barrier or resonance calculated, and a negative one means that the step gives out energy. Single points in PySCF, in a triple-zeta basis with diffuse functions (quadruple zeta for CCSD(T)), on ωB97X-D3(BJ) structures, with a shared spin–orbit shift and, unless the value is vertical, zero-point energy. A member may never have been made. Each ion has the lowest form that any start reached. Other isomers weren't searched for, and may lie lower. Thresholds of attachment aren't checked against measurements."], "members": [{"member": "e⁻ + MgF(OH) → Mg(OH)⁻ + F", "ωB97M-V": 4.88, "PBE0-D3(BJ)": 4.68, "r²SCAN-D4": 4.9, "B2GP-PLYP-D3(BJ)": 4.93, "CCSD(T)": 4.94}, {"member": "e⁻ + TiF(OH) → Ti(OH)⁻ + F", "ωB97M-V": 5.77, "PBE0-D3(BJ)": 5.79, "r²SCAN-D4": 6.02, "B2GP-PLYP-D3(BJ)": 5.91, "CCSD(T)": 5.87}, {"member": "e⁻ + ZrF(OH) → Zr(OH)⁻ + F", "note": "The singlet of ZrF(OH) lies too close to its triplet to be sure of its spin. In the reference determinant of B2GP-PLYP-D3(BJ), Zr(OH)⁻ is a mixture of spins (⟨S²⟩ is 2.21, against 2.00 for a pure triplet), which makes B2GP-PLYP-D3(BJ) less sure.", "ωB97M-V": 6.14, "PBE0-D3(BJ)": 6.11, "r²SCAN-D4": 6.26, "B2GP-PLYP-D3(BJ)": 6.31, "CCSD(T)": 6.09}, {"member": "e⁻ + TaF(OH) → Ta(OH)⁻ + F", "note": "The methods disagree on the spin of TaF(OH): the doublet is lower in ωB97M-V, by up to 0.16 eV. The relaxed TaF(OH) is taken as the quartet in every method.", "ωB97M-V": 6.1, "PBE0-D3(BJ)": 6.18, "r²SCAN-D4": 6.38, "B2GP-PLYP-D3(BJ)": 6.31, "CCSD(T)": 6.12}, {"member": "e⁻ + MoF(OH) → Mo(OH)⁻ + F", "ωB97M-V": 4.67, "PBE0-D3(BJ)": 4.76, "r²SCAN-D4": 4.9, "B2GP-PLYP-D3(BJ)": 4.79, "CCSD(T)": 4.61}, {"member": "e⁻ + WF(OH) → W(OH)⁻ + F", "note": "The methods disagree on the spin of WF(OH): the singlet is lower in r²SCAN-D4, by up to 0.12 eV. The relaxed WF(OH) is taken as the triplet in every method.", "ωB97M-V": 5.57, "PBE0-D3(BJ)": 5.3, "r²SCAN-D4": 5.34, "B2GP-PLYP-D3(BJ)": 5.64, "CCSD(T)": 5.37}, {"member": "e⁻ + RuF(OH) → Ru(OH)⁻ + F", "note": "The triplet of Ru(OH)⁻ lies too close to its quintet to be sure of its spin.", "ωB97M-V": 4.2, "PBE0-D3(BJ)": 4.18, "r²SCAN-D4": 4.26, "B2GP-PLYP-D3(BJ)": 4.14, "CCSD(T)": 4.03}, {"member": "e⁻ + CoF(OH) → Co(OH)⁻ + F", "note": "In B2GP-PLYP-D3(BJ), CoF(OH) slid away from the electronic state that it started in.", "ωB97M-V": 4.24, "PBE0-D3(BJ)": 4.11, "r²SCAN-D4": 4.22, "B2GP-PLYP-D3(BJ)": 4.27, "CCSD(T)": 4.22}, {"member": "e⁻ + RhF(OH) → Rh(OH)⁻ + F", "note": "The methods disagree on the spin of Rh(OH)⁻: the quartet is lower in B2GP-PLYP-D3(BJ), by up to 0.02 eV. The relaxed Rh(OH)⁻ is taken as the doublet in every method. In ωB97M-V, Rh(OH)⁻ is a mixture of spins (⟨S²⟩ is 1.22, against 0.75 for a pure doublet), and no energy is corrected for that.", "ωB97M-V": 3.38, "PBE0-D3(BJ)": 3.36, "r²SCAN-D4": 3.42, "B2GP-PLYP-D3(BJ)": 3.39, "CCSD(T)": 3.32}, {"member": "e⁻ + NiF(OH) → Ni(OH)⁻ + F", "note": "The methods disagree on the spin of Ni(OH)⁻: the singlet is lower in B2GP-PLYP-D3(BJ), by up to 0.42 eV. The relaxed Ni(OH)⁻ is taken as the triplet in every method.", "ωB97M-V": 4.11, "PBE0-D3(BJ)": 3.98, "r²SCAN-D4": 4.14, "B2GP-PLYP-D3(BJ)": 4.29, "CCSD(T)": 4.17}, {"member": "e⁻ + CuF(OH) → Cu(OH)⁻ + F", "note": "The double hybrid lies 0.66 eV outside the other functionals' range for this value. Either side may be wrong, as where one determinant describes a species badly.", "ωB97M-V": 2.97, "PBE0-D3(BJ)": 2.93, "r²SCAN-D4": 3.18, "B2GP-PLYP-D3(BJ)": 2.26, "CCSD(T)": 2.86}, {"member": "e⁻ + ZnF(OH) → Zn(OH)⁻ + F", "ωB97M-V": 3.69, "PBE0-D3(BJ)": 3.62, "r²SCAN-D4": 3.74, "B2GP-PLYP-D3(BJ)": 3.71, "CCSD(T)": 3.8}, {"member": "e⁻ + InF(OH) → In(OH)⁻ + F", "ωB97M-V": 2.81, "PBE0-D3(BJ)": 2.68, "r²SCAN-D4": 2.85, "B2GP-PLYP-D3(BJ)": 2.72, "CCSD(T)": 2.72}, {"member": "e⁻ + SiF(OH) → Si(OH)⁻ + F", "ωB97M-V": 6.28, "PBE0-D3(BJ)": 5.8, "r²SCAN-D4": 5.84, "B2GP-PLYP-D3(BJ)": 6.13, "CCSD(T)": 6.12}, {"member": "e⁻ + GeF(OH) → Ge(OH)⁻ + F", "ωB97M-V": 5.14, "PBE0-D3(BJ)": 4.86, "r²SCAN-D4": 4.92, "B2GP-PLYP-D3(BJ)": 5.11, "CCSD(T)": 5.08}, {"member": "e⁻ + SnF(OH) → Sn(OH)⁻ + F", "ωB97M-V": 4.52, "PBE0-D3(BJ)": 4.29, "r²SCAN-D4": 4.37, "B2GP-PLYP-D3(BJ)": 4.51, "CCSD(T)": 4.48}], "agreement": {"margin": 0.05, "all methods": {"on_each_member's_sign": {"agree": 16, "disagree": 0}, "on_each_pair's_order": {"agree": 109, "disagree": 7, "too_close_to_tell": 4}}, "PBE0-D3(BJ) against ωB97M-V": {"on_each_member's_sign": {"agree": 16, "disagree": 0}, "on_each_pair's_order": {"agree": 114, "disagree": 3, "too_close_to_tell": 3}, "mean_difference": -0.115, "mean_absolute_difference_as_percent_of_the_mean_size": 3.0, "mean_absolute_difference_in_changes_between_members_as_percent_of_their_mean_size": 12.8}, "r²SCAN-D4 against ωB97M-V": {"on_each_member's_sign": {"agree": 16, "disagree": 0}, "on_each_pair's_order": {"agree": 112, "disagree": 3, "too_close_to_tell": 5}, "mean_difference": 0.0169, "mean_absolute_difference_as_percent_of_the_mean_size": 3.2, "mean_absolute_difference_in_changes_between_members_as_percent_of_their_mean_size": 16.7}, "B2GP-PLYP-D3(BJ) against ωB97M-V": {"on_each_member's_sign": {"agree": 16, "disagree": 0}, "on_each_pair's_order": {"agree": 113, "disagree": 4, "too_close_to_tell": 3}, "mean_difference": -0.00313, "mean_absolute_difference_as_percent_of_the_mean_size": 2.8, "mean_absolute_difference_in_changes_between_members_as_percent_of_their_mean_size": 15.3}, "CCSD(T) against ωB97M-V": {"on_each_member's_sign": {"agree": 16, "disagree": 0}, "on_each_pair's_order": {"agree": 114, "disagree": 1, "too_close_to_tell": 5}, "mean_difference": -0.0419, "mean_absolute_difference_as_percent_of_the_mean_size": 1.8, "mean_absolute_difference_in_changes_between_members_as_percent_of_their_mean_size": 8.3}}}]}